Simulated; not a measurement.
{"molecule": "SiEtF2", "what": "The cross section and rate for the ionisation of ethyldifluorosilicon by electrons, with its polarisability, in the gas", "formula": "C2H5F2Si", "ligands": {"Et": "ethyl"}, "about": "Each species is calculated as one molecule in vacuum, in its lowest form found. Molecules are chosen to fill series, and some have never been made.", "series": ["The ions of SiF2X, in the gas", "The ions of SiEtX2, in the gas", "The ions of SiEt₃₋ₙFₙ, in the gas", "The ions of SiEtFₙ, in the gas"], "method": {"structure": "The lowest form found of the neutral, a doublet, from starts that the learned potential OrbMol-v2 proposed. It was relaxed in ωB97X-D3(BJ), in PySCF.", "cross_section": "The binary-encounter-Bethe (BEB) model of Kim and Rudd (Phys. Rev. A 50, 3954), a formula with no fitted constant, on the binding and kinetic energies of Hartree–Fock orbitals from PySCF 2.15.1. Those are in def2-TZVP. The level with the largest share (96%) of the orbital that ωB97X-D3(BJ)'s ion lacks is moved to ωB97M-V's vertical ionisation energy, as is any that lies above that, and the others keep Hartree–Fock's energies, which are often too deep. The rates depend strongly on those levels, so they're rougher than the peak. It's the total over all the ions that a collision gives, but leaves out excitation followed by autoionisation. Orbitals of like energies are listed together. Atoms beyond Ne have that basis uncontracted, and SBKJC core potentials, after Huo and Kim (Chem. Phys. Lett. 319, 576). Ionisation from those cores is left out.", "on_G₀W₀'s_levels": "The same sum, on ωB97X-D3(BJ)'s orbitals in that basis, with their binding energies from PySCF's G₀W₀ (density-fitted, by analytic continuation), and with no level moved. Each estimates a band of the photoelectron spectrum, without spin–orbit coupling, though beyond about 20 eV a real band often breaks up into satellites. Levels that DFT puts deeper than 40 eV only keep DFT's energies, and are marked so. A level's make-up is Löwdin's, in the free atoms' orbitals. Each spin has levels of its own, which only roughly stand for the ion's multiplets.", "dipole_and_polarisability": "ωB97M-V without its VV10 term, in PySCF, with all electrons in x2c-TZVPPall and diffuse functions. The polarisability is the electronic part alone, from the dipole in small static fields."}, "checks_against_measurements": ["On 13 measured peak cross sections of main-group molecules (etchants, CO2 and halides of Si, Ga, Ge and Sn), BEB on Hartree–Fock's levels is off by a mean of 1.54 Å² (20.6%), and it misses the limits that were set beforehand (20% in values, 50% in their differences, and 85% of those with the right sign). Its mean signed error is -9.8%, and its largest is 3.71 Å². Its differences between related molecules are 38% off, and 10 of the 11 that are clearly not zero have the right sign. On those 13, BEB on G₀W₀'s levels is off by 22.7%, and misses the limits too. On 7 more (alcohols, oxides of nitrogen and C2H2), which are too few to judge, the two are off by 12.5% and 20.6%, or 16.1% and 19.5% with a rough value for SiMe4.", "The rates, and the cross sections away from the peak, aren't checked.", "On 240 measured photoelectron bands up to 20 eV, of 50 small closed-shell molecules with no metal (matched in order), G₀W₀ is off by a mean of 0.24 eV (1.6%) and at most 1.0 eV, which passes the limit of 3% that was set beforehand. On 58 measured first bands of closed shells, many with heavy atoms, G₀W₀ is off by a mean of 0.15 eV (1.3%) and at most 0.5 eV, which passes the limit of 3% that was set beforehand. Radicals' aren't checked.", "On 16 measured polarisabilities (of hydrides, halides, three metallocenes and OsO4), ωB97M-V is off by a mean of 0.31 Å³ (3.6%), which passes the limit of 6% that was set beforehand, as do its trends. It had no case like this one, so this counts as unchecked."], "vertical_ionisation_energy_eV": {"ωB97M-V": 8.55, "PBE0-D3(BJ)": 8.74, "r²SCAN-D4": 8.7, "B2GP-PLYP-D3(BJ)": 8.69, "CCSD(T)": 8.71}, "Hartree–Fock_orbitals_[binding_eV,kinetic_eV,electrons]": [[9.8, 27.8, 1, "moved to the ionisation energy"], [12.6, 32.6, 1], [13.5, 32.8, 1], [13.9, 28.4, 2], [14.4, 31.8, 1], [14.7, 32.5, 1], [16.1, 34.0, 2], [16.7, 35.9, 2], [17.4, 83.5, 2], [17.9, 75.7, 2], [18.4, 74.3, 2], [18.7, 73.0, 2], [19.4, 78.4, 2], [21.1, 66.0, 2], [23.5, 33.8, 2], [28.3, 34.0, 2], [43.2, 102.6, 4], [305.6, 435.9, 4], [715.4, 1013.4, 4]], "BEB_cross_section_Å²": {"10 eV": 0.155, "12 eV": 0.363, "15 eV": 0.843, "20 eV": 2.44, "30 eV": 5.57, "50 eV": 8.52, "70 eV": 9.42, "100 eV": 9.5, "200 eV": 7.95, "500 eV": 4.88, "1000 eV": 3.02}, "its_peak": {"eV": 86, "Å²": 9.56}, "BEB_rate_coefficient_for_Maxwellian_electrons_m³_per_s": {"kT = 2 eV": {"value": 2e-16, "with_the_methods'_highest_and_lowest_ionisation_energies": [1.8e-16, 2e-16]}, "kT = 3 eV": {"value": 1.5e-15, "with_the_methods'_highest_and_lowest_ionisation_energies": [1.4e-15, 1.5e-15]}, "kT = 5 eV": {"value": 9.6e-15, "with_the_methods'_highest_and_lowest_ionisation_energies": [9.3e-15, 9.6e-15]}, "kT = 10 eV": {"value": 5.5e-14, "with_the_methods'_highest_and_lowest_ionisation_energies": [5.4e-14, 5.5e-14]}}, "on_G₀W₀'s_levels": {"G₀W₀_levels_[binding_eV,kinetic_eV,electrons,make-up]": [[9.0, 30.9, 1, "44% Si 3p, 21% Si 3s"], [12.1, 36.7, 1, "51% C 2p"], [12.7, 37.3, 1, "45% C 2p, 22% H 1s"], [13.3, 29.8, 2, "52% C 2p, 45% H 1s"], [13.8, 33.8, 2, "76% C 2p"], [15.1, 48.8, 2, "41% C 2p, 36% F 2p"], [15.3, 82.8, 3, "92% F 2p"], [15.6, 78.4, 1, "87% F 2p"], [16.2, 39.3, 2, "50% C 2p, 24% F 2p"], [16.4, 72.6, 2, "86% F 2p"], [16.6, 57.8, 2, "60% F 2p, 22% C 2p"], [17.4, 74.3, 2, "82% F 2p"], [19.0, 63.3, 2, "67% F 2p"], [21.2, 34.3, 2, "38% C 2s, 32% H 1s"], [24.8, 34.9, 2, "60% C 2s, 27% H 1s"], [37.0, 103.9, 3, "87% F 2s"], [37.5, 100.0, 1, "84% F 2s"], [279.8, 435.5, 4, "99% C 1s", "DFT's"], [673.7, 1012.9, 4, "100% F 1s", "DFT's"]], "BEB_cross_section_Å²": {"10 eV": 0.0838, "12 eV": 0.26, "15 eV": 0.863, "20 eV": 2.9, "30 eV": 6.41, "50 eV": 9.59, "70 eV": 10.5, "100 eV": 10.6, "200 eV": 8.81, "500 eV": 5.39, "1000 eV": 3.32}, "its_peak": {"eV": 85, "Å²": 10.7}, "BEB_rate_coefficient_for_Maxwellian_electrons_m³_per_s": {"kT = 2 eV": 1.7e-16, "kT = 3 eV": 1.5e-15, "kT = 5 eV": 1.1e-14, "kT = 10 eV": 6.3e-14}, "agreement": "Its first level, at 9.03 eV, is 6% above ωB97M-V's vertical ionisation energy. Its peak is 11% above that on Hartree–Fock's levels, and its rate at kT = 3 eV is within 1% of theirs."}, "in_ωB97M-V": {"dipole_moment_D": 2.27, "mean_polarisability_Å³": 8.05}, "atoms_in_ωB97X-D3(BJ)_Å": "Si 0.000 0.000 0.000; C -2.507 0.304 -1.251; C -1.797 -0.502 -0.153; H -2.482 1.374 -1.033; H -3.554 0.002 -1.336; H -2.032 0.150 -2.223; H -1.832 -1.575 -0.364; H -2.276 -0.353 0.820; F 0.058 1.581 0.274; F 0.706 -0.220 -1.426", "run_times": ["ωB97X-D3(BJ) relaxations of a neutral species, with its vibrations, and its single points in four functionals and with spin–orbit coupling, and its ions at that structure, its Hartree–Fock orbitals and its dipole in small fields, in PySCF (10 atoms): 605 s on 4 vCPUs (AMD EPYC).", "ωB97X-D3(BJ) single points of a neutral and its cation, with the neutral's Hartree–Fock orbitals and G0W0 levels, in PySCF (10 atoms): 45 s on 4 vCPUs (AMD EPYC)."]}